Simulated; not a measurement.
{"material": "Si₀.₃₄₃₇₅Ge₀.₆₅₆₂₅/Si₀.₁₈₇₅Ge₀.₈₁₂₅ on Si₀.₂₅Ge₀.₇₅(001)", "family": "junctions of silicon, germanium and tin", "design": {"substrate": "Si0.25Ge0.75", "face": "001", "first": "Si0.34375Ge0.65625", "second": "Si0.1875Ge0.8125"}, "junction": "Si₀.₃₄₃₇₅Ge₀.₆₅₆₂₅/Si₀.₁₈₇₅Ge₀.₈₁₂₅ on Si₀.₂₅Ge₀.₇₅(001)", "substrate": "Si0.25Ge0.75", "face": "001", "method": "VASP. Each layer is strained to the substrate's lattice and relaxed in r²SCAN+rVV10. Its band edges are HSE06's, plus the shift that spin–orbit coupling gives the valence edge in r²SCAN. A superlattice of the two, relaxed in r²SCAN, lines them up. An alloy's conduction edge is the centre of its lowest unfolded valley. Its valence edge comes from the centre of its cell's three top levels, split again by the standard three-band formula, with its parents' calculated splitting under this strain and the cell's own strength of spin–orbit coupling.", "check_against_measurements": {"summary": "Against 19 measured junctions on (001), the barrier for holes missed by 0.10 eV on average, which passed narrowly. Most were measured by only one laboratory each, 17 have pure silicon as one side, and only three differ in tin, by up to 10%. The four barriers for electrons all join silicon to alloys with at most 35% germanium, so those in germanium-rich or tin alloys are unchecked, as are junctions of germanium with its tin alloys, the (110) face and the gaps.", "properties": {"barrier for holes": {"bar": "met", "least_change_taken_as_resolved": "0.2 eV"}, "barrier for electrons": {"bar": "missed, with only four measured junctions against the six needed, though those were 0.05 eV off on average", "least_change_taken_as_resolved": "0.2 eV"}}}, "limits": "The atoms are at rest and the interfaces abrupt. Each layer is taken as coherent and uniform, whether or not it could be grown so. This method's gaps are mostly too small, by up to about 0.3 eV in cubic III–V compounds, 0.5 in cubic II–VI ones and 0.9 in ZnO, so it can close a narrow gap that is really open. Against the centre of the top levels in cells of 256 atoms, in r²SCAN without spin–orbit coupling, an alloy's valence edge was mostly within 0.04 eV, but up to 0.12 too low in alloys of very unlike anions, whose highest, partly localised level lay up to 0.18 above it. The small cell also mixes the valleys, so the conduction edge can lie 0.3 eV above the cell's lowest level, and is then uncertain by about 0.1.", "definition": "A barrier is the step in energy that a carrier meets in passing from the first layer into the second, as the mean of the superlattice's two interfaces. For electrons it is the second layer's conduction edge less the first's, and for holes the first layer's valence edge less the second's.", "barriers_eV": {"HSE06": {"electrons": 0.168, "holes": -0.095}, "HSE06 with spin–orbit coupling": {"electrons": 0.168, "holes": -0.121}}, "alignment_as_calculated": "of type II, with electrons in the first layer and holes in the second, whose edges lie 0.76 eV apart, though its smaller barrier is near enough to zero for the method's error to change the type", "first_layer": {"material": "Si0.34375Ge0.65625", "cell": "one special quasirandom structure of 32 atoms", "unstrained_a_by_Vegards_law_A": 5.575, "mean_strain_in_plane_percent": 0.38, "strain_along_growth_axis_percent": -0.46, "mean_tensile_stress_in_plane_GPa": 0.8, "mean_bond_lengths_A": {"Ge–Ge": 2.442, "Si–Ge": 2.405, "Si–Si": 2.367}, "band_gap_eV": {"HSE06": 0.942, "HSE06 with spin–orbit coupling": 0.886}, "HSE06_valleys_above_conduction_edge_eV": {"Δ": [0.11, 0.11, 0.0], "X": [0.22, 0.22, 0.12], "L": [0.27, 0.25, 0.24, 0.26], "Γ": [0.97]}, "splitting_of_top_two_valence_bands_from_its_parents_under_this_strain_eV": 0.035, "small_cells_own_highest_level_above_the_valence_edge_eV": -0.001, "structure_before_relaxing": {"cell_A": [[7.914, 0.0, 0.0], [0.0, 7.914, 0.0], [0.0, 0.0, 11.111]], "symbols": ["Ge", "Ge", "Ge", "Si", "Si", "Ge", "Ge", "Ge", "Ge", "Ge", "Si", "Ge", "Si", "Si", "Si", "Ge", "Ge", "Ge", "Ge", "Ge", "Si", "Si", "Ge", "Ge", "Ge", "Si", "Si", "Ge", "Ge", "Ge", "Si", "Ge"], "positions_A": [[0.0, 0.0, 0.694], [1.978, 0.0, 2.083], [1.978, 1.978, 3.472], [0.0, 1.978, 4.861], [0.0, 0.0, 6.25], [1.978, 0.0, 7.639], [1.978, 1.978, 9.027], [0.0, 1.978, 10.416], [0.0, 3.957, 0.694], [1.978, 3.957, 2.083], [1.978, 5.935, 3.472], [0.0, 5.935, 4.861], [0.0, 3.957, 6.25], [1.978, 3.957, 7.639], [1.978, 5.935, 9.027], [0.0, 5.935, 10.416], [3.957, 0.0, 0.694], [5.935, 0.0, 2.083], [5.935, 1.978, 3.472], [3.957, 1.978, 4.861], [3.957, 0.0, 6.25], [5.935, 0.0, 7.639], [5.935, 1.978, 9.027], [3.957, 1.978, 10.416], [3.957, 3.957, 0.694], [5.935, 3.957, 2.083], [5.935, 5.935, 3.472], [3.957, 5.935, 4.861], [3.957, 3.957, 6.25], [5.935, 3.957, 7.639], [5.935, 5.935, 9.027], [3.957, 5.935, 10.416]]}, "structure_after_relaxing": {"cell_A": [[7.914, 0.0, 0.0], [0.0, 7.914, 0.0], [0.0, 0.0, 11.099]], "symbols": ["Ge", "Ge", "Ge", "Si", "Si", "Ge", "Ge", "Ge", "Ge", "Ge", "Si", "Ge", "Si", "Si", "Si", "Ge", "Ge", "Ge", "Ge", "Ge", "Si", "Si", "Ge", "Ge", "Ge", "Si", "Si", "Ge", "Ge", "Ge", "Si", "Ge"], "positions_A": [[0.004, -0.017, 0.687], [1.971, -0.029, 2.109], [1.949, 1.97, 3.515], [-0.004, 1.981, 4.916], [-0.027, 0.009, 6.237], [1.975, -0.026, 7.597], [1.974, 2.006, 8.986], [-0.005, 1.98, 10.407], [-0.031, 3.976, 0.711], [1.975, 3.984, 2.115], [1.974, 5.942, 3.493], [-0.003, 5.931, 4.861], [0.024, 3.946, 6.243], [1.948, 3.984, 7.618], [1.97, 5.911, 8.978], [-0.004, 5.935, 10.347], [3.953, -0.014, 0.692], [5.943, -0.028, 2.108], [5.967, 2.006, 3.493], [3.962, 1.956, 4.896], [3.985, -0.016, 6.257], [5.94, -0.027, 7.596], [5.938, 1.948, 8.979], [3.961, 1.984, 10.402], [3.988, 3.971, 0.717], [5.939, 3.985, 2.115], [5.941, 5.911, 3.472], [3.962, 5.959, 4.838], [3.931, 3.973, 6.264], [5.965, 3.983, 7.618], [5.943, 5.963, 8.972], [3.96, 5.93, 10.341]]}}, "second_layer": {"material": "Si0.1875Ge0.8125", "cell": "one special quasirandom structure of 32 atoms", "unstrained_a_by_Vegards_law_A": 5.609, "mean_strain_in_plane_percent": -0.23, "strain_along_growth_axis_percent": 0.04, "mean_tensile_stress_in_plane_GPa": -0.2, "mean_bond_lengths_A": {"Ge–Ge": 2.44, "Si–Ge": 2.402, "Si–Si": 2.362}, "band_gap_eV": {"HSE06": 1.015, "HSE06 with spin–orbit coupling": 0.932}, "HSE06_valleys_above_conduction_edge_eV": {"Δ": [0.0, 0.0, 0.0], "L": [0.01, 0.02, 0.03, 0.02], "X": [0.12, 0.12, 0.11], "Γ": [0.49]}, "splitting_of_top_two_valence_bands_from_its_parents_under_this_strain_eV": 0.022, "small_cells_own_highest_level_above_the_valence_edge_eV": -0.0, "structure_before_relaxing": {"cell_A": [[7.914, 0.0, 0.0], [0.0, 7.914, 0.0], [0.0, 0.0, 11.242]], "symbols": ["Ge", "Ge", "Si", "Ge", "Si", "Ge", "Ge", "Ge", "Ge", "Ge", "Ge", "Ge", "Si", "Ge", "Ge", "Ge", "Ge", "Si", "Ge", "Ge", "Ge", "Ge", "Ge", "Ge", "Ge", "Ge", "Si", "Ge", "Ge", "Si", "Ge", "Ge"], "positions_A": [[0.0, 0.0, 0.703], [1.978, 0.0, 2.108], [1.978, 1.978, 3.513], [0.0, 1.978, 4.919], [0.0, 0.0, 6.324], [1.978, 0.0, 7.729], [1.978, 1.978, 9.135], [0.0, 1.978, 10.54], [0.0, 3.957, 0.703], [1.978, 3.957, 2.108], [1.978, 5.935, 3.513], [0.0, 5.935, 4.919], [0.0, 3.957, 6.324], [1.978, 3.957, 7.729], [1.978, 5.935, 9.135], [0.0, 5.935, 10.54], [3.957, 0.0, 0.703], [5.935, 0.0, 2.108], [5.935, 1.978, 3.513], [3.957, 1.978, 4.919], [3.957, 0.0, 6.324], [5.935, 0.0, 7.729], [5.935, 1.978, 9.135], [3.957, 1.978, 10.54], [3.957, 3.957, 0.703], [5.935, 3.957, 2.108], [5.935, 5.935, 3.513], [3.957, 5.935, 4.919], [3.957, 3.957, 6.324], [5.935, 3.957, 7.729], [5.935, 5.935, 9.135], [3.957, 5.935, 10.54]]}, "structure_after_relaxing": {"cell_A": [[7.914, 0.0, 0.0], [0.0, 7.914, 0.0], [0.0, 0.0, 11.222]], "symbols": ["Ge", "Ge", "Si", "Ge", "Si", "Ge", "Ge", "Ge", "Ge", "Ge", "Ge", "Ge", "Si", "Ge", "Ge", "Ge", "Ge", "Si", "Ge", "Ge", "Ge", "Ge", "Ge", "Ge", "Ge", "Ge", "Si", "Ge", "Ge", "Si", "Ge", "Ge"], "positions_A": [[-0.032, -0.001, 0.732], [1.974, 0.026, 2.133], [1.969, 1.982, 3.526], [0.019, 1.98, 4.933], [-0.001, 0.001, 6.298], [1.95, -0.004, 7.686], [1.971, 1.974, 9.113], [-0.014, 1.976, 10.527], [-0.001, 3.956, 0.713], [1.974, 3.929, 2.133], [1.969, 5.931, 3.526], [-0.035, 5.936, 4.933], [-0.028, 3.957, 6.315], [1.951, 3.961, 7.688], [1.971, 5.94, 9.113], [-0.004, 5.936, 10.527], [3.989, -0.001, 0.731], [5.94, -0.025, 2.134], [5.945, 1.952, 3.499], [3.938, 1.98, 4.886], [3.956, 0.001, 6.299], [5.963, 0.005, 7.685], [5.944, 2.006, 9.082], [3.971, 1.977, 10.515], [3.958, 3.956, 0.713], [5.94, 3.984, 2.134], [5.944, 5.961, 3.5], [3.99, 5.936, 4.886], [3.987, 3.958, 6.315], [5.963, 3.953, 7.685], [5.944, 5.909, 9.082], [3.963, 5.936, 10.515]]}}, "superlattice_before_relaxing": {"cell_A": [[7.914, 0.0, 0.0], [0.0, 7.914, 0.0], [0.0, 0.0, 33.482]], "symbols": ["Ge", "Ge", "Ge", "Si", "Si", "Ge", "Ge", "Ge", "Ge", "Ge", "Si", "Ge", "Si", "Si", "Si", "Ge", "Ge", "Ge", "Ge", "Ge", "Si", "Si", "Ge", "Ge", "Ge", "Si", "Si", "Ge", "Ge", "Ge", "Si", "Ge", "Ge", "Ge", "Ge", "Si", "Ge", "Ge", "Si", "Ge", "Ge", "Ge", "Ge", "Ge", "Ge", "Si", "Si", "Ge", "Ge", "Ge", "Si", "Ge", "Si", "Ge", "Ge", "Ge", "Ge", "Ge", "Ge", "Ge", "Si", "Ge", "Ge", "Ge", "Ge", "Si", "Ge", "Ge", "Ge", "Ge", "Ge", "Ge", "Ge", "Ge", "Si", "Ge", "Ge", "Si", "Ge", "Ge", "Ge", "Ge", "Si", "Ge", "Ge", "Ge", "Ge", "Ge", "Ge", "Si", "Ge", "Ge", "Ge", "Ge", "Si", "Ge"], "positions_A": [[0.004, 7.897, 0.687], [1.971, 7.885, 2.109], [1.949, 1.97, 3.515], [7.91, 1.981, 4.916], [7.887, 0.009, 6.237], [1.975, 7.888, 7.597], [1.974, 2.006, 8.986], [7.909, 1.98, 10.407], [7.883, 3.976, 0.711], [1.975, 3.984, 2.115], [1.974, 5.942, 3.493], [7.911, 5.931, 4.861], [0.024, 3.946, 6.243], [1.948, 3.984, 7.618], [1.97, 5.911, 8.978], [7.91, 5.935, 10.347], [3.953, 7.9, 0.692], [5.943, 7.886, 2.108], [5.967, 2.006, 3.493], [3.962, 1.956, 4.896], [3.985, 7.898, 6.257], [5.94, 7.887, 7.596], [5.938, 1.948, 8.979], [3.961, 1.984, 10.402], [3.988, 3.971, 0.717], [5.939, 3.985, 2.115], [5.941, 5.911, 3.472], [3.962, 5.959, 4.838], [3.931, 3.973, 6.264], [5.965, 3.983, 7.618], [5.943, 5.963, 8.972], [3.96, 5.93, 10.341], [0.004, 7.897, 11.785], [1.971, 7.885, 13.208], [1.949, 1.97, 14.614], [7.91, 1.981, 16.014], [7.883, 3.976, 11.81], [1.975, 3.984, 13.214], [1.974, 5.942, 14.592], [7.911, 5.931, 15.96], [3.953, 7.9, 11.791], [5.943, 7.886, 13.207], [5.967, 2.006, 14.591], [3.962, 1.956, 15.995], [3.988, 3.971, 11.815], [5.939, 3.985, 13.214], [5.941, 5.911, 14.57], [3.962, 5.959, 15.937], [7.882, 7.913, 17.38], [1.974, 0.026, 18.782], [1.969, 1.982, 20.174], [0.019, 1.98, 21.581], [7.913, 0.001, 22.947], [1.95, 7.909, 24.334], [1.971, 1.974, 25.761], [7.9, 1.976, 27.175], [7.913, 3.956, 17.361], [1.974, 3.929, 18.781], [1.969, 5.931, 20.174], [7.879, 5.936, 21.581], [7.886, 3.957, 22.964], [1.951, 3.961, 24.336], [1.971, 5.94, 25.761], [7.909, 5.936, 27.175], [3.989, 7.913, 17.379], [5.94, 7.889, 18.782], [5.945, 1.952, 20.147], [3.938, 1.98, 21.534], [3.956, 0.001, 22.947], [5.963, 0.005, 24.333], [5.944, 2.006, 25.73], [3.971, 1.977, 27.163], [3.958, 3.956, 17.361], [5.94, 3.984, 18.782], [5.944, 5.961, 20.148], [3.99, 5.936, 21.534], [3.987, 3.958, 22.963], [5.963, 3.953, 24.333], [5.944, 5.909, 25.73], [3.963, 5.936, 27.163], [7.882, 7.913, 28.602], [1.974, 0.026, 30.004], [1.969, 1.982, 31.396], [0.019, 1.98, 32.804], [7.913, 3.956, 28.584], [1.974, 3.929, 30.003], [1.969, 5.931, 31.396], [7.879, 5.936, 32.804], [3.989, 7.913, 28.602], [5.94, 7.889, 30.004], [5.945, 1.952, 31.369], [3.938, 1.98, 32.756], [3.958, 3.956, 28.584], [5.94, 3.984, 30.005], [5.944, 5.961, 31.37], [3.99, 5.936, 32.756]]}, "superlattice_after_relaxing": {"cell_A": [[7.914, 0.0, 0.0], [0.0, 7.914, 0.0], [0.0, 0.0, 33.482]], "symbols": ["Ge", "Ge", "Ge", "Si", "Si", "Ge", "Ge", "Ge", "Ge", "Ge", "Si", "Ge", "Si", "Si", "Si", "Ge", "Ge", "Ge", "Ge", "Ge", "Si", "Si", "Ge", "Ge", "Ge", "Si", "Si", "Ge", "Ge", "Ge", "Si", "Ge", "Ge", "Ge", "Ge", "Si", "Ge", "Ge", "Si", "Ge", "Ge", "Ge", "Ge", "Ge", "Ge", "Si", "Si", "Ge", "Ge", "Ge", "Si", "Ge", "Si", "Ge", "Ge", "Ge", "Ge", "Ge", "Ge", "Ge", "Si", "Ge", "Ge", "Ge", "Ge", "Si", "Ge", "Ge", "Ge", "Ge", "Ge", "Ge", "Ge", "Ge", "Si", "Ge", "Ge", "Si", "Ge", "Ge", "Ge", "Ge", "Si", "Ge", "Ge", "Ge", "Ge", "Ge", "Ge", "Si", "Ge", "Ge", "Ge", "Ge", "Si", "Ge"], "positions_A": [[-0.002, 7.908, 0.697], [1.97, 7.887, 2.12], [1.948, 1.97, 3.528], [7.912, 1.982, 4.929], [7.886, 0.008, 6.241], [1.974, 7.886, 7.597], [1.973, 2.007, 8.984], [7.909, 1.98, 10.407], [7.883, 3.966, 0.723], [1.976, 3.984, 2.128], [1.974, 5.943, 3.501], [7.909, 5.931, 4.866], [0.025, 3.948, 6.248], [1.947, 3.985, 7.62], [1.969, 5.911, 8.975], [7.911, 5.936, 10.343], [3.959, 7.913, 0.714], [5.945, 7.9, 2.128], [5.969, 2.008, 3.516], [3.961, 1.955, 4.907], [3.986, 7.896, 6.262], [5.941, 7.886, 7.597], [5.939, 1.948, 8.978], [3.96, 1.985, 10.399], [3.989, 3.961, 0.73], [5.939, 3.972, 2.128], [5.942, 5.91, 3.472], [3.963, 5.959, 4.841], [3.93, 3.975, 6.269], [5.966, 3.984, 7.62], [5.943, 5.964, 8.971], [3.959, 5.93, 10.334], [0.005, 7.895, 11.785], [1.975, 7.884, 13.209], [1.952, 1.973, 14.612], [7.898, 1.976, 15.981], [7.882, 3.978, 11.807], [1.976, 3.984, 13.21], [1.98, 5.938, 14.59], [7.911, 5.934, 15.939], [3.951, 7.898, 11.783], [5.938, 7.883, 13.197], [5.962, 2.004, 14.569], [3.972, 1.974, 15.988], [3.987, 3.974, 11.809], [5.937, 3.988, 13.206], [5.934, 5.912, 14.567], [3.96, 5.937, 15.947], [7.882, 7.93, 17.366], [1.965, 0.024, 18.789], [1.966, 1.982, 20.176], [0.019, 1.979, 21.585], [7.913, 0.001, 22.949], [1.95, 7.91, 24.333], [1.97, 1.974, 25.759], [7.9, 1.977, 27.174], [7.912, 3.937, 17.349], [1.967, 3.93, 18.786], [1.963, 5.93, 20.179], [7.879, 5.936, 21.589], [7.885, 3.956, 22.966], [1.951, 3.961, 24.335], [1.97, 5.94, 25.759], [7.91, 5.936, 27.175], [3.988, 7.903, 17.404], [5.949, 7.886, 18.788], [5.947, 1.951, 20.148], [3.937, 1.98, 21.533], [3.957, -0.0, 22.945], [5.963, 0.005, 24.332], [5.945, 2.006, 25.727], [3.972, 1.977, 27.156], [3.958, 3.964, 17.383], [5.946, 3.985, 18.787], [5.951, 5.96, 20.152], [3.991, 5.935, 21.531], [3.988, 3.958, 22.962], [5.963, 3.953, 24.333], [5.946, 5.909, 25.727], [3.963, 5.936, 27.157], [7.882, 7.914, 28.603], [1.98, 0.029, 29.999], [1.982, 1.983, 31.394], [0.019, 1.983, 32.774], [7.914, 3.956, 28.584], [1.981, 3.928, 29.997], [1.982, 5.931, 31.385], [7.878, 5.934, 32.758], [3.989, 7.914, 28.592], [5.934, 7.891, 29.998], [5.934, 1.953, 31.365], [3.939, 1.981, 32.778], [3.958, 3.955, 28.573], [5.934, 3.982, 29.998], [5.931, 5.961, 31.357], [3.992, 5.937, 32.771]]}, "run_times": ["r²SCAN+rVV10 relaxation of a strained layer in VASP, 2 runs (32 atoms): 2,660 to 3,006 s each on 16 vCPUs (AMD EPYC).", "r²SCAN and HSE06 levels of a strained layer in VASP, 2 runs (32 atoms): 2,160 to 3,362 s each on 16 vCPUs (AMD EPYC, Intel Xeon).", "r²SCAN levels of a strained layer, without and with spin–orbit coupling, in VASP, 2 runs (32 atoms): 592 to 1,515 s each on 16 vCPUs (AMD EPYC).", "r²SCAN relaxation of the superlattice in VASP (96 atoms): 6,543 s on 60 vCPUs (AMD EPYC)."]}